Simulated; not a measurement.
{"formula": "Ni2VS3", "space_group": "P2_1/m", "property": "band gap", "method": {"name": "HSE06, without phonons or spin–orbit coupling", "program": "dft", "known_error": "In our tests HSE06 left no gap in two magnets that are measured to have one of about 1 eV or more."}, "notes": ["The calculation keeps the crystal's symmetry, so it could miss a gap that needs orbitals or charges to order, or atoms to pair.", "The remaining notes are on the crystal's structure and ground state.", "Without a U, r²SCAN+rVV10 can turn an insulating sulfide or selenide with moments into a metal, as r²SCAN did GaV₄S₈ in our tests, though most such metals had no gap in HSE06 either."], "caution": "Some of these results are doubtful; see the notes after them.", "values": {"band_gap_eV": 0.0, "sizes_of_the_largest_moments_within_atomic_spheres_μB": {"V": 1.34, "Ni": 0.95, "S": 0.22}}, "structure": {"cell": {"a": 6.41, "b": 3.385, "c": 9.054, "beta": 100.91}, "sites": [["Ni", "2e", 0.0749, 0.25, 0.423], ["Ni", "2e", 0.6008, 0.25, 0.0854], ["V", "2e", 0.2206, 0.25, 0.7086], ["S", "2e", 0.5583, 0.25, 0.8308], ["S", "2e", 0.7273, 0.25, 0.4823], ["S", "2e", 0.949, 0.25, 0.1761]], "relaxed_in": "r²SCAN+rVV10", "starting_structure": "a calculated one from the Alexandria database"}, "ground_state": {"method": "r²SCAN+rVV10", "program": "dft", "energy_above_hull_meV_per_atom": 113, "band_gap_eV": 0.0, "magnetic_order": "ferrimagnetic", "kind_of_order_is_decided_in_this_method": false}, "notes_on_the_results": {"notes": ["Neither spin has a gap at the Fermi level in HSE06.", "HSE06's run for the gap ends with other moments than the ground state's: the net moment per formula unit goes from 0.20 to 0.87 μB.", "The remaining notes are on the crystal's structure and ground state.", "DFT often gives a metal weak moments that the real one lacks, so this one's may not be real."]}, "run_times": {"this_property": ["HSE06 single point with band energies, 2 runs (12 atoms, 80 k-points, bands at 10 k-points, spin-polarised): 79 to 80 s each on 16 vCPUs (AMD EPYC).", "PBEsol+U single point, 6 runs (12 atoms, 18 k-points, spin-polarised): 9 to 13 s each on 4 vCPUs (AMD EPYC), summing to 68 s.", "PBEsol+U search for the lowest filling of the orbitals (12 atoms, 18 k-points, spin-polarised, light settings): 2.1 min on 4 vCPUs (AMD EPYC).", "Together these used 56 vCPU-minutes."]}}